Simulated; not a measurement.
{"formula": "CaSnO2S", "space_group": "P4mm", "property": "infrared spectrum", "method": {"name": "r²SCAN, from the harmonic vibrations at Γ and the Born charges", "program": "dft", "known_error": "In our tests of r²SCAN on 200 measured infrared and Raman lines of 41 crystals, half of the frequencies were within 1.6% and nine in ten within 7%, soft ones worst, but no intensity was compared with a measurement."}, "notes": ["By symmetry, the optical modes are B1, seen in Raman spectra alone; and 3A1 + 4E, seen in both Raman and infrared spectra.", "Only a few kinds of bond are examined in naming a mode's motion, so it may also stretch others.", "The lines are at their harmonic, transverse frequencies. Stability away from Γ wasn't calculated. Intensities are areas, averaged over directions and for a mole of the formula as it's written. A relative one has the largest as 100, and is null where symmetry forbids the line. Brackets give the direction of the field that is absorbed. Only the main shares of the kinetic energy are given.", "The values leave out spin–orbit coupling.", "The remaining notes are on the crystal's structure and ground state.", "The gap in r²SCAN is typically 20 to 30% too narrow, by our tests."], "caution": "Some of these results are doubtful; see the notes after them.", "values": {"infrared_active_lines": 7, "strongest_line_cm-1": 334, "its_intensity_km_per_mol": 1177, "total_intensity_km_per_mol": 3317, "highest_polar_longitudinal_frequency_cm-1": 680, "lines": [{"frequency_cm-1": 131, "symmetry": "E (⊥ c)", "relative_intensity": 6, "raman_active": true, "kinetic_energy": "S 66%, Sn 26%"}, {"frequency_cm-1": 203, "symmetry": "E (⊥ c)", "relative_intensity": 9, "raman_active": true, "kinetic_energy": "Ca 66%, S 19%"}, {"frequency_cm-1": 249, "symmetry": "A1 (∥ c)", "relative_intensity": 11, "raman_active": true, "kinetic_energy": "Ca 79%"}, {"frequency_cm-1": 298, "symmetry": "B1", "relative_intensity": null, "raman_active": true, "kinetic_energy": "O 100%"}, {"frequency_cm-1": 334, "symmetry": "E (⊥ c)", "relative_intensity": 100, "raman_active": true, "kinetic_energy": "O 84%"}, {"frequency_cm-1": 358, "symmetry": "A1 (∥ c)", "relative_intensity": 64, "raman_active": true, "kinetic_energy": "S 39%, Sn 34%, O 27%"}, {"frequency_cm-1": 423, "symmetry": "A1 (∥ c)", "relative_intensity": 12, "raman_active": true, "kinetic_energy": "O 59%, S 39%"}, {"frequency_cm-1": 609, "symmetry": "E (⊥ c)", "relative_intensity": 80, "raman_active": true, "kinetic_energy": "O 95%", "motion": "stretches Sn–O"}]}, "structure": {"cell": {"a": 3.842, "c": 5.791}, "sites": [["Ca", "1a", 0, 0, 0], ["Sn", "1b", 0.5, 0.5, 0.3708], ["O", "2c", 0.5, 0, 0.2438], ["S", "1b", 0.5, 0.5, 0.7784]], "relaxed_in": "r²SCAN", "starting_structure": "a calculated one from the Open Quantum Materials Database"}, "ground_state": {"method": "r²SCAN", "program": "dft", "energy_above_hull_meV_per_atom": 22, "magnetic_order": "none"}, "notes_on_the_results": {"notes": ["The second strongest line, at 609 cm⁻¹, is 80% as strong as the strongest, so a small error could make them change places.", "The Born charges, as means over directions and each element's atoms, are 2.47 for Ca, 4.02 for Sn, −2.36 for O and −1.78 for S. A line's dipole needn't follow from the mean Born charges, since their principal values run from −3.20 to −1.72 for O and from −2.32 to −1.51 for S."]}, "run_times": {"this_property": ["r²SCAN DFPT Γ-point phonons, permittivity and Born charges with their ground state (5 atoms, 256 k-points, further k-points of its own for the field's response): 16 s on 16 vCPUs (AMD EPYC)."]}}